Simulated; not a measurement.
{"formula": "MnSn2S4", "space_group": "Cmmm", "property": "electric field gradients and quadrupole couplings", "method": {"name": "r²SCAN", "program": "dft", "known_error": "In our tests on 74 crystals, none a known magnet or with a U, 83 quadrupole couplings lay typically 10% from the measured ones, but small ones can be far off, and in four salts with nearly degenerate d orbitals Fe's Mössbauer splittings were mostly 1.6 to 3 times too large."}, "notes": ["The gradients are for atoms at rest. Vzz is the tensor's principal value of largest size. A coupling is the size of eQVzz/h, for the isotope's tabulated quadrupole moment Q (Stone, IAEA, INDC(NDS)-0833, 2021). A site's number counts its element's sites in the structure's order.", "Spin–orbit coupling is left out, which can move the gradients at and beside Sn. In our tests it moved some heavy elements' by next to nothing, and Bi's in Bi₂Se₃ by over half.", "The gradients are those of the magnetic state, whose order, uneven filling of the orbitals or slight distortion can give a site a gradient or an asymmetry that the structure's symmetry forbids. Where it makes a site's atoms differ, the largest is given. An NQR line leaves out the hyperfine field of that order, which would split it.", "The remaining notes are on the crystal's structure and ground state.", "Without a U, r²SCAN can turn an insulating sulfide or selenide with moments into a metal, as r²SCAN did GaV₄S₈ in our tests, though most such metals had no gap in HSE06 either.", "r²SCAN can give a metal moments that are too large, or that the real one lacks, and can choose the wrong order."], "caution": "Some of these results are doubtful; see the notes after them.", "structure": {"cell": {"a": 7.906, "b": 10.501, "c": 3.793}, "sites": [["Mn", "2a", 0, 0, 0], ["Sn", "4f", 0.25, 0.25, 0.5], ["S", "4h", 0.218, 0, 0.5], ["S", "4i", 0, 0.2473, 0]], "relaxed_in": "r²SCAN", "starting_structure": "a calculated one from the Alexandria database"}, "values": {"sites": {"Mn": {"Vzz_1e21_V_per_m2": 0.61, "asymmetry": 0.92, "Vzz_axis": "along a", "isotope": "55Mn", "quadrupole_coupling_size_MHz": 4.87, "highest_NQR_line_MHz": 1.3}, "Sn": {"Vzz_1e21_V_per_m2": -7.57, "asymmetry": 0.08}, "S1": {"Vzz_1e21_V_per_m2": 12.9, "asymmetry": 0.21, "isotope": "33S", "quadrupole_coupling_size_MHz": 21.6, "highest_NQR_line_MHz": 10.9}, "S2": {"Vzz_1e21_V_per_m2": -10.9, "asymmetry": 0.29, "isotope": "33S", "quadrupole_coupling_size_MHz": 18.2, "highest_NQR_line_MHz": 9.25}}}, "ground_state": {"method": "r²SCAN", "program": "dft", "energy_above_hull_meV_per_atom": 125, "magnetic_order": "antiferromagnetic"}, "notes_on_the_results": {"notes": ["At Mn, a coarser mesh of k-points changes the gradient by 8%.", "By Löwdin's projections, Mn's d orbitals hold 5.31 electrons, and dxy + dx²−y² − (dxz + dyz)/2 − dz² is +0.02, with z along the axis of Vzz. These counts move charge from anions to cations, so they compare only between sites with like neighbours, and to about 0.03 electron. A positive imbalance makes Vzz more positive, but uneven p orbitals, which aren't counted, often outweigh it.", "At Sn, S1 and S2, a coarser mesh of k-points may change the gradient by up to a quarter, or by 0.04 × 10²¹ V/m² where it is small.", "Where the asymmetry is near 1, Vzz's sign and axis say little."]}, "run_times": {"this_property": ["r²SCAN single point with electric field gradients, 2 runs (14 atoms, spin-polarised): 24 s (300 k-points) and 30 s (576 k-points) on 16 vCPUs (AMD EPYC).", "r²SCAN single point (14 atoms, 320 k-points, spin-polarised): 23 s on 16 vCPUs (AMD EPYC).", "Together these used 21 vCPU-minutes."]}}